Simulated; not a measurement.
{"formula": "Ba2La3Si3O12F", "space_group": "P6_3/m", "property": "lattice thermal conductivity", "of": {"temperature_K": 600}, "method": {"name": "the phonons' Boltzmann equation with three-phonon, four-phonon and isotope scattering, and wave-like tunnelling between branches, on forces from r²SCAN", "program": "The DFT code, phono3py 4.13 and FourPhonon 1.3, with our own scripts for the force constants", "known_error": "In our test of r²SCAN near 300 K on 7 crystals with such strongly damped phonons, it was typically a factor of 1.4 from the measured value, and mostly too low."}, "notes": ["The crystal is taken as perfectly ordered, and any mixing of its elements on one kind of site, as in a solid solution, would usually lower the conductivity, and greatly if their masses differ widely.", "The conductivity is a mean over directions, for the perfect lattice as it is at 0 K, whether or not that survives to this temperature.", "The force constants were fitted to the forces in 34 randomly displaced supercells, with Born charges found by perturbation theory with r²SCAN.", "The strongest bonds set the cubic forces' share, which says little of a loosely held atom.", "The carriers' medians are weighted by the heat that each mode carries, and that of the free path needn't be the product of the other two. These medians follow whichever modes still carry the heat, so more scattering can raise them.", "Branches are counted from the lowest at each wavevector.", "The phonons' mesh has 125 wavevectors, and a listed mode's share of the heat is that of all its equivalent wavevectors together. The modes nearest Γ also stand for the longer waves that the mesh misses, so their shares, and those of the lowest frequencies, depend on the mesh.", "Tunnelling between branches is in the conductivity, and is left out of the shares of the heat and of the medians.", "The grains' walls are taken to scatter every phonon.", "An element's sites are numbered in the order in which the structure lists them.", "Wavevectors q are in the reciprocal axes of the conventional cell.", "The remaining notes are on the crystal's structure and ground state.", "The gap in r²SCAN is typically 20 to 30% too narrow, by our tests."], "caution": "Some of these results are doubtful; see the notes after them.", "values": {"conductivity_W_per_m_K": 1.5, "conductivity_by_axis_W_per_m_K": {"a": 1.6, "b": 1.6, "c": 1.5}, "isotopically_pure_conductivity_W_per_m_K": 1.6, "conductivity_in_100_nm_grains_W_per_m_K": 1.3, "frequency_below_which_heat_is_carried_in_100_nm_grains_cm-1": {"50%": 45, "90%": 211}, "percent_of_heat_by_the_lowest_three_branches_in_100_nm_grains": 72, "lattice_thermal_diffusivity_mm2_per_s": 0.62, "isochoric_heat_capacity_MJ_per_m3_K": 2.5, "heat_carriers": {"median_free_path_nm": 21, "median_speed_km_per_s": 2.7, "median_lifetime_ps": 6.7, "percent_of_heat_capacity_that_carries_half_the_heat": 0.29}, "frequency_below_which_heat_is_carried_cm-1": {"50%": 44, "90%": 136}, "percent_of_heat_by_frequency_cm-1": {"0 to 50": 65, "50 to 100": 20, "100 to 150": 5, "150 to 200": 1, "200 to 250": 1, "250 to 300": 1, "300 to 350": 0, "350 to 400": 1, "over 400": 5}, "percent_of_heat_by_branch": {"1": 32, "2": 30, "3": 17, "4": 1, "5": 0, "6": 0, "7 to 126": 20}, "modes_that_carry_the_most_heat": [{"branch": 3, "at": "q = (1/5, 0, 0)", "equivalent_wavevectors": 6, "frequency_cm-1": 44, "speed_km_per_s": 5.5, "lifetime_ps": 7.6, "percent_of_heat": 11.7}, {"branch": 1, "at": "q = (1/5, 0, 0)", "equivalent_wavevectors": 6, "frequency_cm-1": 23, "speed_km_per_s": 2.8, "lifetime_ps": 26, "percent_of_heat": 10.5}, {"branch": 2, "at": "q = (1/5, 0, 0)", "equivalent_wavevectors": 6, "frequency_cm-1": 23, "speed_km_per_s": 2.9, "lifetime_ps": 21, "percent_of_heat": 9.1}, {"branch": 1, "at": "q = (1/5, 0, 1/5)", "equivalent_wavevectors": 12, "frequency_cm-1": 35, "speed_km_per_s": 2.7, "lifetime_ps": 9.9, "percent_of_heat": 7.2}, {"branch": 2, "at": "q = (1/5, 0, 1/5)", "equivalent_wavevectors": 12, "frequency_cm-1": 37, "speed_km_per_s": 3.0, "lifetime_ps": 6.8, "percent_of_heat": 6.0}, {"branch": 1, "at": "q = (0, 0, 1/5)", "equivalent_wavevectors": 2, "frequency_cm-1": 27, "speed_km_per_s": 2.9, "lifetime_ps": 19, "percent_of_heat": 3.8}, {"branch": 2, "at": "q = (0, 0, 1/5)", "equivalent_wavevectors": 2, "frequency_cm-1": 27, "speed_km_per_s": 2.9, "lifetime_ps": 19, "percent_of_heat": 3.8}, {"branch": 1, "at": "q = (1/5, 1/5, 1/5)", "equivalent_wavevectors": 12, "frequency_cm-1": 46, "speed_km_per_s": 2.4, "lifetime_ps": 5.8, "percent_of_heat": 2.7}], "heat_capacity_weighted_anharmonic_linewidth_percent_of_frequency": 5.4, "cubic_forces_at_classical_thermal_displacements_percent_of_harmonic": 20, "four_phonon_percent_of_heat_carrying_phonons_scattering": 13, "tunnelling_percent_of_conductivity": 35}, "structure": {"cell": {"a": 9.937, "c": 7.395}, "sites": [["Ba", "4f", "1/3", "2/3", 0.0029], ["La", "6h", 0.2566, 0.0071, 0.25], ["Si", "6h", 0.0193, 0.638, 0.25], ["O", "6h", 0.0906, 0.5211, 0.25], ["O", "6h", 0.457, 0.2882, 0.25], ["O", "12i", 0.0866, 0.7555, 0.0752], ["F", "2a", 0, 0, 0.25]], "relaxed_in": "r²SCAN", "starting_structure": "a calculated one from the Open Quantum Materials Database"}, "ground_state": {"method": "r²SCAN", "program": "dft", "energy_above_hull_meV_per_atom": 0, "magnetic_order": "none"}, "notes_on_the_results": {"notes": ["The conductivity would be 13% higher without four-phonon scattering, and unchanged in the relaxation-time approximation.", "Our own correction for the longest sound waves, which phono3py's mesh samples poorly, gives 15% of the conductivity.", "Tunnelling isn't calculated again for the mean values without four-phonon scattering, with one isotope of each element and in grains, but is held at 0.53 W/(m K).", "By the fitted force constants, the lowest optical mode at Γ is 64 cm⁻¹, with 63% of its kinetic energy on Ba, 18% on O (10% on O3) and 16% on La; and the lowest mode of the waves that double the cell, at M, is 51 cm⁻¹, moving the atoms mostly perpendicular to c, with 51% of its kinetic energy on La, 26% on Ba and 15% on O.", "At 600 K its phonons are strongly damped. Heat then also shifts their frequencies, which is left out, and can change the value by a third or more.", "A separate calculation of its harmonic spectrum, by frozen waves, found no imaginary mode at its own wavevectors."]}, "run_times": {"this_property": ["Drawing of randomly displaced supercells: 3 s on 4 vCPUs (Intel Xeon).", "r²SCAN single point, 38 runs: from 15 s (126 atoms, 2 k-points) to 48 s (210 atoms, 2 k-points) on 16 vCPUs, summing to 17 min.", "r²SCAN DFPT permittivity and Born charges with their ground state (42 atoms, 3×3×3 k-mesh, further k-points of its own for the field's response): 28 s on 16 vCPUs (AMD EPYC).", "phono3py and FourPhonon, phonon Boltzmann transport with three-phonon scattering and randomly sampled four-phonon processes, after a fit of force constants to given forces (42 atoms, 125 three-phonon q-points): 4.8 min on 16 vCPUs (AMD EPYC).", "Together these used 6.0 vCPU-hours."]}}